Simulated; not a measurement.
{"material": "amorphous SiO₂/largely crystalline HfO₂ with an oxide layer of 75% Sm and 25% Ga", "family": "dipole layers between amorphous silica and largely crystalline hafnia", "design": {"dopant": "Sm", "codopant": "Ga", "share": 25}, "added_cations_1e14_per_cm2": {"Ga": 1.81, "Sm": 5.44}, "method": "Learned potentials made this structure. NEP89 quenched the two films, and PET-MAD relaxed them, and then, with every mass set to 25 u, melted the middle of the stack at 5000 K, held it at 3200 K for 4.5 ps, cooled it to 1400 K in 9 ps and then to 100 K, and relaxed it. r²SCAN in our DFT code at 500 eV (PAW, Γ point, dipole correction) then relaxed it for up to 12 steps, towards 0.12 eV/Å. Atoms tagged 0 stayed where the potentials put them, and those tagged 2 moved as one body. The undoped stacks' and crystalline oxides' values were calculated beforehand in our DFT code, with the same PAW files. A threshold shift is the vacuum step of a blank, which is the same stack with a layer of HfO₂, less this stack's. The learned potential is poor for open 4f shells, so it melted Y in place of Sm, and only the DFT relaxation tells the two apart. There Sm is trivalent, with its 4f electrons held in the core, so their levels are left out of the gap.", "check_against_measurements": "This method missed its check: for six elements, differences between mean shifts were 0.32 V off, where 0.25 was allowed and predicting no change gives 0.44. That supports a large change's direction, and not its size. The other quantities are unchecked. No measured shift was compared for Ga. No measured shift was compared for Sm.", "limits": "There is no silicon channel, gate metal or fixed charge, and the layer was put at the interface by hand. The potentials have no explicit long-range electrostatics. PET-MAD's energies favour large dipoles more than r²SCAN's do, so it probably exaggerates differences between layers. The slab's free faces can set its gap. The melt's height is fixed by an assumed volume for each oxide, which the added thickness mostly repeats.", "note": "This is one small glass. Its step scatters from glass to glass by 0.6 to 1.2 V, depending on the layer, so only the mean of many is a prediction. A state's shares are as our DFT code divides it among the atoms, and another division would give other shares.", "caution": "Some of these results are doubtful; see the notes after them.", "zero_of_the_shifts": "The blank only adds HfO₂ to HfO₂, which should shift nothing, yet its vacuum step lies 0.26 ± 0.05 V from that of the stack with no layer, for an unknown cause. So the zero of these shifts is unsure by about that much, and those from the blank were mostly more negative than the measured ones.", "threshold_shift_of_all_cells_V": {"mean": -0.354, "standard_error": 0.072, "cells": 126, "mean_from_the_stack_with_no_layer": -0.102}, "r2SCAN": {"vacuum_step_hafnia_less_silica_eV": -1.056, "slab_gap_eV": 4.35, "highest_filled_state_shares": {"O": 0.94, "Si": 0.03, "Hf": 0.0, "Ga": 0.0, "Sm": 0.02}, "lowest_empty_state_shares": {"O": 0.4, "Si": 0.0, "Hf": 0.59, "Ga": 0.0, "Sm": 0.01}, "threshold_shift_V": -0.21, "largest_force_left_eV_per_angstrom": 0.071, "dopants": {"Ga": {"effective_coordination_number": 3.76, "oxygen_bond_angstrom": 1.834, "share_of_its_oxygens_on_Si": 0.5, "share_of_its_oxygens_on_Hf": 0.38}, "Sm": {"effective_coordination_number": 5.57, "oxygen_bond_angstrom": 2.334, "share_of_its_oxygens_on_Si": 0.46, "share_of_its_oxygens_on_Hf": 0.62}}, "Si_O_Si_bridges": 40, "oxygens_on_one_Si": 16, "O_O_bonds": 0}, "structure_from_the_learned_potentials": {"cell_angstrom": [10.5, 10.5, 29.0], "elements": "O O Si O O O O O O Si Si O Si Si Si O O O Si O O O Si O O O Si Si O O Si O O O Si O Si O O Si O O O O O Si O Si O Si Si O O Si Si Si O O O O O Si O O O O Si Si O O O O Hf O O Hf Hf O O Hf O O O Hf O O O O O O O O O Hf O O O Hf Hf O O Hf O Hf O O Hf O Hf O Hf O O O Hf O Hf Hf O O O O O Hf Hf O Hf Hf Hf Hf O O O O O O Hf O O O O Hf O O Ga O O O O O Sm Sm Sm O O O O Sm O Sm Sm O O Ga", "tags": "01111011100000101111101111100001011011100010001001100011011011101101010121122121111122211211222211222111122221212111122222112112111111221122222211111111111111111111", "positions_angstrom": [[4.499, 5.243, 8.062], [1.958, 2.846, 9.811], [5.503, 8.196, 11.36], [4.989, 7.076, 10.229], [2.336, 9.964, 16.468], [5.368, 9.921, 7.892], [5.557, 7.505, 12.801], [6.914, 8.678, 10.736], [8.918, 5.871, 11.429], [0.792, 3.009, 8.713], [7.914, 2.068, 6.438], [8.447, 5.785, 8.572], [2.76, 0.124, 5.698], [0.438, 2.083, 5.928], [9.249, 6.395, 9.885], [2.792, 8.955, 5.284], [0.928, 5.681, 12.203], [0.318, 6.081, 9.701], [9.88, 5.704, 12.76], [9.171, 8.012, 9.963], [0.301, 10.093, 8.934], [0.823, 3.657, 5.543], [4.971, 0.783, 11.213], [5.878, 0.961, 9.881], [7.066, 6.222, 15.147], [8.915, 1.933, 15.066], [2.002, 1.934, 11.16], [3.788, 9.513, 8.086], [1.086, 4.467, 7.994], [6.609, 2.054, 5.433], [2.963, 7.455, 6.115], [5.628, 1.991, 12.093], [4.731, 3.863, 5.808], [5.047, 4.335, 10.546], [4.38, 5.607, 9.727], [4.02, 1.155, 5.279], [1.483, 6.379, 10.801], [8.784, 0.101, 10.533], [2.01, 7.083, 16.556], [8.201, 5.135, 7.115], [9.337, 1.757, 5.685], [6.716, 5.608, 6.546], [1.63, 2.701, 12.491], [8.079, 3.522, 7.142], [2.84, 0.066, 7.317], [6.01, 0.874, 8.308], [2.966, 4.739, 15.484], [5.057, 2.26, 5.966], [9.622, 5.495, 6.344], [9.657, 3.391, 14.928], [5.388, 3.631, 12.009], [3.342, 8.028, 7.592], [1.396, 0.926, 5.238], [5.08, 5.308, 6.533], [10.136, 0.713, 9.893], [8.438, 9.06, 10.956], [7.493, 1.018, 7.629], [0.927, 0.659, 11.021], [0.714, 2.938, 15.066], [1.676, 6.366, 6.132], [2.823, 5.701, 10.21], [3.251, 6.096, 16.352], [9.993, 2.321, 9.553], [4.261, 6.503, 5.735], [3.342, 9.601, 9.615], [9.543, 4.36, 13.613], [0.707, 5.04, 6.482], [9.438, 8.612, 13.998], [0.707, 1.94, 7.51], [9.222, 4.271, 16.22], [5.08, 1.998, 7.579], [6.575, 4.317, 12.802], [9.087, 4.769, 22.223], [5.636, 10.284, 20.107], [0.086, 10.246, 17.898], [3.835, 2.183, 23.329], [7.335, 2.184, 23.331], [5.525, 5.15, 19.974], [5.584, 6.132, 23.704], [1.793, 8.621, 17.833], [2.122, 10.342, 19.84], [8.982, 7.599, 19.96], [5.611, 7.638, 19.877], [8.961, 9.058, 18.516], [0.331, 8.906, 21.947], [9.088, 3.327, 23.753], [3.835, 8.905, 21.944], [9.778, 6.942, 13.895], [5.772, 3.109, 15.952], [3.839, 6.184, 21.745], [7.512, 2.524, 17.935], [7.315, 7.874, 17.938], [7.33, 8.904, 21.946], [9.08, 10.018, 22.23], [7.333, 6.185, 21.745], [9.081, 0.884, 23.703], [0.444, 2.453, 17.944], [0.197, 6.429, 19.653], [5.583, 10.022, 22.233], [7.34, 3.655, 21.937], [2.084, 3.325, 23.747], [0.407, 1.082, 19.572], [7.587, 5.22, 18.027], [2.551, 3.22, 14.173], [9.052, 5.011, 20.086], [0.336, 6.186, 21.744], [5.588, 4.772, 22.222], [5.584, 0.887, 23.71], [0.332, 7.428, 23.333], [5.628, 2.317, 19.781], [3.834, 7.43, 23.333], [10.33, 7.678, 17.843], [9.079, 8.573, 23.758], [2.007, 2.368, 19.992], [9.154, 3.766, 18.354], [2.166, 5.067, 20.102], [7.27, 6.416, 19.64], [0.334, 2.182, 23.327], [2.083, 6.13, 23.7], [3.838, 3.654, 21.935], [2.084, 0.883, 23.7], [0.331, 0.935, 21.744], [7.39, 10.436, 18.036], [7.362, 1.283, 19.647], [7.33, 7.429, 23.334], [1.896, 7.535, 19.632], [1.996, 3.767, 18.545], [2.083, 10.017, 22.228], [5.625, 9.136, 18.462], [3.805, 6.599, 19.646], [3.844, 8.192, 18.207], [9.161, 2.304, 19.824], [2.986, 1.55, 15.085], [9.1, 10.294, 20.1], [3.841, 0.935, 21.746], [2.083, 8.572, 23.756], [3.825, 1.282, 19.605], [0.335, 5.034, 18.213], [7.331, 0.935, 21.747], [0.336, 3.655, 21.933], [5.58, 8.576, 23.762], [2.087, 4.769, 22.222], [9.084, 6.132, 23.702], [5.586, 3.329, 23.748], [3.909, 0.347, 16.128], [3.437, 1.263, 11.163], [8.281, 8.62, 15.164], [3.617, 5.431, 17.886], [0.083, 9.609, 14.494], [4.93, 9.74, 11.731], [8.728, 6.465, 16.254], [7.03, 1.388, 16.054], [6.074, 8.12, 14.749], [1.554, 7.964, 11.082], [4.56, 6.74, 15.676], [3.633, 2.738, 18.101], [8.845, 8.942, 12.52], [5.562, 4.824, 14.601], [4.493, 0.324, 17.915], [5.597, 3.797, 18.105], [0.662, 0.74, 15.756], [5.536, 10.179, 15.581], [4.096, 3.883, 13.043], [1.608, 9.42, 10.038]]}, "structure_after_r2SCAN": {"cell_angstrom": [10.5, 10.5, 29.0], "elements": "O O Si O O O O O O Si Si O Si Si Si O O O Si O O O Si O O O Si Si O O Si O O O Si O Si O O Si O O O O O Si O Si O Si Si O O Si Si Si O O O O O Si O O O O Si Si O O O O Hf O O Hf Hf O O Hf O O O Hf O O O O O O O O O Hf O O O Hf Hf O O Hf O Hf O O Hf O Hf O Hf O O O Hf O Hf Hf O O O O O Hf Hf O Hf Hf Hf Hf O O O O O O Hf O O O O Hf O O Ga O O O O O Sm Sm Sm O O O O Sm O Sm Sm O O Ga", "tags": "01111011100000101111101111100001011011100010001001100011011011101101010121122121111122211211222211222111122221212111122222112112111111221122222211111111111111111111", "positions_angstrom": [[4.499, 5.243, 8.062], [1.982, 2.817, 9.788], [5.467, 8.219, 11.177], [4.923, 7.118, 10.072], [2.374, 10.419, 16.042], [5.368, 9.921, 7.892], [5.566, 7.442, 12.569], [6.79, 8.761, 10.409], [8.952, 6.089, 11.3], [0.792, 3.009, 8.713], [7.914, 2.068, 6.438], [8.447, 5.785, 8.572], [2.76, 0.124, 5.698], [0.438, 2.083, 5.928], [9.283, 6.54, 9.76], [2.792, 8.955, 5.284], [0.971, 5.769, 12.08], [0.361, 6.277, 9.564], [9.927, 5.993, 12.6], [9.134, 8.155, 9.819], [0.327, 10.163, 8.941], [0.823, 3.657, 5.543], [4.958, 0.827, 11.234], [5.828, 0.994, 9.878], [7.197, 6.812, 14.808], [9.09, 2.291, 14.732], [1.991, 1.981, 11.188], [3.788, 9.513, 8.086], [1.086, 4.467, 7.994], [6.609, 2.054, 5.433], [2.963, 7.455, 6.115], [5.631, 2.046, 12.083], [4.731, 3.863, 5.808], [5.13, 4.339, 10.385], [4.382, 5.607, 9.666], [4.02, 1.155, 5.279], [1.53, 6.47, 10.687], [8.725, 0.199, 10.434], [2.002, 7.69, 16.223], [8.201, 5.135, 7.115], [9.337, 1.757, 5.685], [6.716, 5.608, 6.546], [1.576, 2.812, 12.471], [8.079, 3.522, 7.142], [2.84, 0.066, 7.317], [6.01, 0.874, 8.308], [3.1, 5.459, 15.025], [5.057, 2.26, 5.966], [9.622, 5.495, 6.344], [9.704, 3.799, 14.761], [5.466, 3.686, 11.864], [3.342, 8.028, 7.592], [1.396, 0.926, 5.238], [5.08, 5.308, 6.533], [10.13, 0.774, 9.887], [8.291, 9.164, 10.759], [7.493, 1.018, 7.629], [0.898, 0.717, 11.042], [0.793, 3.562, 14.96], [1.676, 6.366, 6.132], [2.831, 5.685, 10.165], [3.303, 6.787, 15.996], [9.99, 2.38, 9.551], [4.261, 6.503, 5.735], [3.395, 9.646, 9.632], [9.488, 4.72, 13.456], [0.707, 5.04, 6.482], [9.509, 8.955, 13.663], [0.707, 1.94, 7.51], [9.071, 4.604, 15.992], [5.08, 1.998, 7.579], [6.686, 4.386, 12.575], [9.038, 5.372, 21.876], [5.604, 10.873, 19.757], [0.079, 10.862, 17.496], [3.787, 2.786, 22.982], [7.287, 2.787, 22.984], [5.477, 5.78, 19.662], [5.536, 6.735, 23.357], [1.776, 9.248, 17.544], [2.069, 10.922, 19.435], [8.948, 8.204, 19.6], [5.577, 8.253, 19.538], [8.934, 9.672, 18.137], [0.283, 9.509, 21.6], [9.039, 3.93, 23.406], [3.786, 9.508, 21.597], [9.914, 7.313, 13.612], [5.744, 3.736, 15.566], [3.79, 6.787, 21.398], [7.443, 3.109, 17.655], [7.288, 8.471, 17.612], [7.281, 9.507, 21.599], [9.031, 10.621, 21.883], [7.284, 6.788, 21.398], [9.032, 1.487, 23.356], [0.325, 3.099, 17.732], [0.162, 7.037, 19.308], [5.534, 10.625, 21.886], [7.291, 4.258, 21.59], [2.036, 3.928, 23.4], [0.339, 1.675, 19.231], [7.568, 5.82, 17.734], [2.576, 3.777, 13.951], [9.031, 5.614, 19.778], [0.287, 6.789, 21.397], [5.539, 5.375, 21.875], [5.535, 1.49, 23.363], [0.283, 8.032, 22.986], [5.53, 2.911, 19.451], [3.785, 8.033, 22.986], [10.355, 8.303, 17.555], [9.031, 9.176, 23.411], [1.952, 2.96, 19.674], [9.082, 4.308, 18.122], [2.098, 5.662, 19.744], [7.231, 7.041, 19.308], [0.285, 2.785, 22.98], [2.034, 6.733, 23.353], [3.789, 4.257, 21.588], [2.035, 1.486, 23.353], [0.283, 1.538, 21.397], [7.346, 11.031, 17.69], [7.261, 1.857, 19.313], [7.281, 8.032, 22.987], [1.87, 8.125, 19.321], [1.898, 4.36, 18.215], [2.034, 10.62, 21.881], [5.6, 9.716, 18.108], [3.774, 7.211, 19.308], [3.803, 8.806, 17.91], [9.065, 2.868, 19.572], [3.031, 2.112, 14.818], [9.074, 10.867, 19.737], [3.792, 1.538, 21.399], [2.034, 9.176, 23.409], [3.751, 1.888, 19.25], [0.228, 5.671, 17.821], [7.282, 1.538, 21.4], [0.287, 4.258, 21.586], [5.532, 9.179, 23.415], [2.038, 5.372, 21.875], [9.035, 6.735, 23.355], [5.537, 3.932, 23.401], [3.924, 0.86, 15.804], [3.4, 1.237, 11.263], [8.578, 9.132, 14.996], [3.597, 6.068, 17.522], [0.197, 9.998, 13.712], [5.041, 9.783, 11.806], [8.89, 6.928, 16.046], [7.031, 2.0, 15.675], [6.262, 8.744, 14.299], [1.635, 8.036, 11.031], [4.638, 7.492, 15.421], [3.5, 3.318, 17.726], [8.451, 9.05, 12.388], [5.578, 5.508, 14.136], [4.464, 0.922, 17.576], [5.513, 4.433, 17.729], [0.711, 1.129, 15.128], [5.563, 10.725, 15.268], [4.126, 4.106, 12.743], [1.642, 9.531, 10.051]]}, "notes_on_the_results": {"known_limit": "Where our DFT code holds a lanthanide's 4f shell in the core, it uses pslibrary's PAW files with an added f projector. That projector was set by agreement with VASP, so a repeat in VASP isn't wholly independent. "}, "run_times": ["melt and quench of 2 cells with the learned potential PET-MAD, 64 runs (164 atoms): 3,313 to 5,301 s each on 4 vCPUs (AMD EPYC, Intel Xeon).", "r²SCAN relaxation in our DFT code, 128 runs (164 atoms): 157 to 1,051 s each on 16 vCPUs (AMD EPYC, Intel Xeon).", "HSE06 single point in our DFT code, 4 runs (164 atoms): 526 to 1,251 s each on 16 vCPUs (AMD EPYC, Intel Xeon)."]}